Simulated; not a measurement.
{"formula": "HfSiGe", "space_group": "Cmcm", "property": "random alloy", "of": {"alloy": "Hf(Si1-xGex)2", "x": 0.5}, "method": {"name": "r²SCAN on a special quasirandom cell of 60 atoms, at 0 K and without the entropy of mixing", "program": "The DFT code, and icet 4.0 for the arrangement", "known_error": "We have no test on such alloys, and in our tests on eight alloys of two metals, the mixing energy missed the measured or fitted one by 17 meV per atom on average, and by 48 in Cu–Au."}, "notes": ["Neither end member was found to have moments, and the cell was calculated without spin.", "Si is spread evenly over 2 kinds of site, though real atoms may prefer one.", "The formation energy is relative to hcp Hf, diamond Ge and diamond Si."], "values": {"mixing_energy_meV_per_atom": 12.8, "interaction_parameter_eV_per_shared_site": 0.077, "formation_energy_eV_per_atom": -0.508, "density_g_per_cm3": 9.09, "volume_Å3_per_atom": 16.99, "volume_above_vegards_law_percent": 0.1}, "structure": {"cell": {"a": 3.722, "b": 14.847, "c": 3.69}, "sites": [["Hf", "4c", 0, 0.1064, 0.25], [{"Si": 0.5, "Ge": 0.5}, "4c", 0, 0.444, 0.25], [{"Si": 0.5, "Ge": 0.5}, "4c", 0, 0.7496, 0.25]], "relaxed_in": "r²SCAN", "starting_structure": "one between the relaxed HfSi2 and HfGe2, both begun in the structure of HfSi2, which is a measured one from the Crystallography Open Database"}, "ground_state": {"method": "r²SCAN", "program": "dft", "energy_above_hull_meV_per_atom": 63}, "notes_on_the_results": {"notes": ["Among measured and predicted phases the hull is of HfSi (Pnma) and Ge, and lies 50 meV per atom below the end members in this structure, from which the mixing energy is taken.", "The mixing energy takes the end members on the cell's own k-points, and would be 12.5 meV per atom with them on their usual meshes. In our tests on small cells of metals, the k-points left errors of up to 4 meV per atom in the mixing energy.", "The structure is the supercell's average, in HfSi2's symmetry, and the atoms lie up to 0.08 Å from its sites. A learned potential took the relaxation's first steps, and DFT finished it."]}, "run_times": {"this_property": ["r²SCAN single point, 5 runs (6 atoms): from 6 s (320 k-points, light settings) to 12 s (896 k-points) on 4 vCPUs (AMD EPYC), summing to 42 s.", "r²SCAN relaxation (6 atoms, 384 k-points, 5 steps): 12 s on 4 vCPUs (AMD EPYC).", "r²SCAN relaxation (6 atoms, 896 k-points, 6 steps): 8 s on 16 vCPUs (AMD EPYC).", "r²SCAN single point with band energies (6 atoms, 448 k-points, bands at 369 k-points): 6 s on 16 vCPUs (AMD EPYC).", "r²SCAN single point with density of states (6 atoms, 196 k-points, 1,568-point k-mesh for the density of states): 24 s on 4 vCPUs (Intel Xeon).", "r²SCAN+SOC single point with density of states (6 atoms, 196 k-points, 1,568-point k-mesh for the density of states): 12 s on 16 vCPUs (AMD EPYC).", "The learned potential PET-MAD, first guess at the structure, which DFT may not use (6 atoms): 11 s on 4 vCPUs (AMD EPYC).", "r²SCAN single point, 5 runs (6 atoms): from 9 s (320 k-points, light settings) to 18 s (800 k-points) on 4 vCPUs (AMD EPYC), summing to 64 s.", "r²SCAN single point, 3 runs: from 19 s (6 atoms, 1,200 k-points) to 5.6 min (60 atoms, 120 k-points) on 16 vCPUs (AMD EPYC), summing to 6.3 min.", "r²SCAN relaxation (6 atoms, 384 k-points, 5 steps): 17 s on 4 vCPUs (AMD EPYC).", "r²SCAN relaxation, 2 runs: 9 s (6 atoms, 800 k-points, 5 steps) and 3.3 min (60 atoms, 48 k-points, 4 steps) on 16 vCPUs (AMD EPYC).", "r²SCAN single point with band energies (6 atoms, 448 k-points, bands at 330 k-points): 9 s on 16 vCPUs (AMD EPYC).", "The learned potential PET-MAD, relaxations of the shaken end members, with the choice of their supercell (60 atoms): 32 s on 4 vCPUs (AMD EPYC).", "icet and the learned potential PET-MAD, search for a special quasirandom structure, and its relaxation to start DFT from (60 atoms): 36 s on 4 vCPUs (AMD EPYC).", "Together these used 3.0 vCPU-hours.", "Of these, the runs added for a random alloy's supercell (methods run: r²SCAN, a learned potential) used 2.9 vCPU-hours.", "A calculation may also rest on runs that weren't added for it.", "Its runs, timed or not, include those on its pure end members."]}}